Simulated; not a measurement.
{"material": "an amorphous solid of 47.7% Li₂O, 52.3% B₂O₃ by moles", "nominal_atomic_percent": {"B": 25.85, "Li": 23.58, "O": 50.57}, "how_its_cells_were_made": "The learned potential PET-MAD-S 1.6 cooled 6 melts of about 101 atoms (starting temperature 1800 to 2400 K) at 49 to 65 K/ps, with its pressure corrected to DFT's, to 45% of their starting temperature, and then to 300 K in a few ps. VASP, in r²SCAN+rVV10 without spin, then relaxed each glass's atoms and volume at 0 K. Springs kept the hot anions from pairing. So fast a quench leaves more disorder than a real glass has, and the composition may really crystallise or unmix.", "caution": "Some of these results are doubtful; see the notes after them.", "cells": 6, "density": {"method": "The volume that VASP's r²SCAN+rVV10 gave after the learned potential's quench.", "known_error": "It was 4% from the measured density (root mean square) in 45 oxide glasses and dense films.", "g_per_cm3": 2.12}, "thermal_conductivity": {"method": "Calculated by the harmonic theory of Allen and Feldman, in r²SCAN+rVV10 without spin, by our plane-wave PAW DFT code. That relaxed each cell's atoms again at its volume, to 0.003 eV/Å, and found its force constants by perturbation theory, at 500 eV and Γ. They were interpolated to 4×4×4 wavevectors, with the long-ranged forces of the Born charges. A mode's diffusivity sums its couplings to the others by the heat flux, and we gave that sum's delta function a Gaussian's standard deviation of 1.6 to 1.7 meV, which is four spacings of the lower half of the modes. The modes have Bose–Einstein statistics, and the structure is frozen at every temperature. Anharmonicity, the long free paths of sound waves, any electrons' heat and a film's interfaces are left out.", "known_error": "It usually reads low, and it failed its check on films. For about 55 bulk oxide glasses at room temperature, it gave a median 0.8 of the measured value, and 0.65 to 1.1 for eight in ten. About a quarter of those were measured as diffusivities, which we multiplied by our own heat capacities. For 19 oxide and nitride films the median was 0.8 too, but that range was 0.5 to 1.6, and it predicted the changes between one laboratory's films no better than assuming none. In–Zn and In–Ga–Zn oxides read 0.45 to 0.75, and no oxide of Hf or Zr could be checked. Other temperatures are nearly unchecked, and the cold values can be much lower still, as Si₃N₄'s was at 100 K.", "numerical_tests": "In tests on three to fourteen oxide cells each, other k-points, a higher cutoff or HSE06 moved the value at 300 K by under 2%. Twice the atoms moved Al₂O₃'s by 2%, and SiO₂'s by −1 ± 8%. VASP's force constants, with our own sum, agreed within 3% in two cells.", "cautions": ["Some of these results are doubtful; see the notes after them."], "at_300_k_w_per_m_k": 0.854, "its_standard_error_over_the_cells": 0.03, "by_cell_at_300_k_w_per_m_k": {"1": 0.886, "2": 0.938, "3": 0.86, "4": 0.764, "5": 0.805, "6": 0.873}, "thermal_diffusivity_at_300_k_mm2_per_s": 0.35, "by_temperature_w_per_m_k": {"100 K": 0.404, "150 K": 0.568, "200 K": 0.691, "250 K": 0.783, "300 K": 0.854, "400 K": 0.955, "500 K": 1.02, "600 K": 1.07}, "notes_on_the_results": {"cautions": ["In cells 3 and 4, some interpolated modes away from Γ are imaginary, and are left out."]}}, "minimum_thermal_conductivity": {"method": "Cahill and Pohl's formula, for comparison, with the speeds of sound from Voigt's averages of VASP's r²SCAN+rVV10 elastic constants. For those a learned potential proposed how the ions follow a strain.", "known_error": "For about 75 oxides and nitrides, the value at 300 K was a median 1.0 times the measured one, and 0.7 to 1.6 for eight in ten. Such cells' Young's moduli average about a fifth under the measured ones, so the speeds are probably a tenth low.", "longitudinal_and_transverse_speeds_km_per_s": [5.96, 3.39], "at_300_k_w_per_m_k": 1.3, "at_high_temperature_w_per_m_k": 1.5}, "thermodynamics": {"method": "Our harmonic sums over the same r²SCAN+rVV10 modes of our DFT code, at constant volume.", "known_error": "They weren't checked against measurements. They leave out anharmonicity, expansion, the glass transition and the configurational entropy.", "heat_capacity_j_per_g_k": {"100 K": 0.386, "150 K": 0.624, "200 K": 0.833, "250 K": 1.01, "300 K": 1.15, "400 K": 1.37, "500 K": 1.52, "600 K": 1.63}, "vibrational_entropy_at_300_k_j_per_k_and_mole_of_atoms": 13.1, "zero_point_energy_mev_per_atom": 110.0}, "vibrations": {"method": "Our sums over the same harmonic r²SCAN+rVV10 modes and Allen–Feldman diffusivities of our DFT code, with the cells pooled. A participation ratio is 1 where all atoms share a mode's energy equally.", "known_error": "They weren't checked against measurements. In four cells of various glasses, VASP's wavenumbers agreed within about 5 cm⁻¹ (root mean square). So small a cell describes the lowest band poorly, and overstates a localised mode's participation ratio.", "columns": ["per cent of the modes", "their mean diffusivity in mm²/s", "per cent of the conductivity at 300 K", "their mean participation ratio at Γ", "per cent of the infrared intensity at Γ, by the Born charges of every cell"], "by_wavenumber_per_cm": {"0 to 100": [4.4, 0.779, 16.8, 0.37, 0.3], "100 to 200": [11.6, 0.492, 27.0, 0.38, 1.4], "200 to 300": [11.9, 0.358, 18.9, 0.33, 2.8], "300 to 400": [10.5, 0.288, 12.0, 0.29, 4.8], "400 to 500": [11.0, 0.25, 9.4, 0.29, 6.0], "500 to 600": [9.7, 0.266, 7.3, 0.33, 5.9], "600 to 700": [8.5, 0.205, 4.1, 0.31, 5.1], "700 to 800": [7.0, 0.132, 1.8, 0.2, 4.3], "800 to 900": [3.8, 0.154, 0.8, 0.22, 4.2], "900 to 1000": [3.4, 0.161, 0.6, 0.18, 7.2], "1000 to 1100": [3.1, 0.125, 0.3, 0.14, 10.4], "1100 to 1200": [3.0, 0.202, 0.4, 0.13, 12.5], "1200 to 1300": [3.3, 0.177, 0.3, 0.11, 9.0], "1300 to 1400": [2.9, 0.123, 0.1, 0.08, 9.1], "1400 to 1500": [4.0, 0.229, 0.2, 0.1, 13.0], "1500 to 1600": [1.7, 0.217, 0.1, 0.07, 3.8], "2000 to 2100": [0.1, 0.008, 0.0, 0.02, 0.2]}}, "dielectric_response": {"method": "Perturbation theory in r²SCAN+rVV10 by our DFT code, on a shifted 2×2×2 mesh, with the ions' part from the harmonic modes at Γ. One soft mode can dominate that part in a cell, so these are medians over every cell.", "known_error": "These weren't themselves checked against measurements. In 356 oxide cells both constants were a median 2% above those of a method in VASP, whose static constant erred by about 25% against measured oxides. That one was 1.6 to 1.8 times too high for five of nine films with much La or Zr, and only 0.4 to 0.6 of the four highest measured constants, those of Nb₂O₅, SrTa₂O₆, LaLuO₃ and a bismuth borate.", "electronic_dielectric_constant": 2.4, "static_dielectric_constant": 6.8, "mean_born_charges_e": {"B": 2.12, "Li": 1.05, "O": -1.56}}, "notes_on_the_results": {"caution": ["In these cells, as last relaxed in r²SCAN+rVV10 by our DFT code, boron has only two neighbours within 2 Å at 1 of 157 sites. The learned potential's fast quench often leaves such atoms, which a real glass needn't have. In r²SCAN+rVV10, cells with them typically have a harmonic mode at 1,800 to 2,100 cm⁻¹, which cells without them lack."]}, "run_times": ["r²SCAN+rVV10 relaxation, perturbation theory with a field and Allen–Feldman sums in our DFT code, 6 runs (101 to 102 atoms): 286 to 335 s each on 16 vCPUs (AMD EPYC, Intel Xeon)."]}